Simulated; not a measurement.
{"formula": "Ba2SrCo2O6", "space_group": "R-3m", "property": "electric field gradients and quadrupole couplings", "method": {"name": "r²SCAN+U (U = 2.3 eV on Co)", "program": "dft", "known_error": "In our tests on 74 crystals, none a known magnet or with a U, 83 quadrupole couplings lay typically 10% from the measured ones, but small ones can be far off, and in four salts with nearly degenerate d orbitals Fe's Mössbauer splittings were mostly 1.6 to 3 times too large."}, "notes": ["The gradients are for atoms at rest. Vzz is the tensor's principal value of largest size. A coupling is the size of eQVzz/h, for the isotope's tabulated quadrupole moment Q (Stone, IAEA, INDC(NDS)-0833, 2021).", "The gradients are those of the magnetic state, whose order, uneven filling of the orbitals or slight distortion can give a site a gradient or an asymmetry that the structure's symmetry forbids. Where it makes a site's atoms differ, the largest is given. An NQR line leaves out the hyperfine field of that order, which would split it.", "The remaining notes are on the crystal's structure and ground state.", "In our tests on oxides, the gap in r²SCAN with a U missed measured ones by 0.5 eV on average, and was about as often too wide as too narrow.", "r²SCAN+U can choose the wrong magnetic order, or give one to a crystal that really has none."], "caution": "The crystal's structure or ground state is in some doubt; see the notes after the results.", "values": {"sites": {"Ba": {"Vzz_1e21_V_per_m2": 3.07, "asymmetry": 0.01, "isotope": "137Ba", "quadrupole_coupling_size_MHz": 17.5, "highest_NQR_line_MHz": 8.75}, "Sr": {"Vzz_1e21_V_per_m2": -12.2, "asymmetry": 0.0, "isotope": "87Sr", "quadrupole_coupling_size_MHz": 90.1, "highest_NQR_line_MHz": 15.0}, "Co": {"Vzz_1e21_V_per_m2": 10.4, "asymmetry": 0.01, "Vzz_axis": "along c", "isotope": "59Co", "quadrupole_coupling_size_MHz": 105, "highest_NQR_line_MHz": 22.6}, "O": {"Vzz_1e21_V_per_m2": 2.06, "asymmetry": 0.06, "isotope": "17O", "quadrupole_coupling_size_MHz": 1.27, "highest_NQR_line_MHz": 0.382}}}, "structure": {"cell": {"a": 6.043, "c": 18.739}, "sites": [["Ba", "6c", 0, 0, 0.205], ["Sr", "3a", 0, 0, 0], ["Co", "6c", 0, 0, 0.4224], ["O", "18h", 0.1652, 0.8348, 0.0937]], "relaxed_in": "r²SCAN+U (U = 2.3 eV on Co)", "starting_structure": "a calculated one from the Alexandria database"}, "ground_state": {"method": "r²SCAN+U", "program": "dft", "energy_above_hull_meV_per_atom": 80, "magnetic_order": "antiferromagnetic"}, "notes_on_the_results": {"notes": ["By Löwdin's projections, Co's d orbitals hold 7.01 electrons, and dxy + dx²−y² − (dxz + dyz)/2 − dz² is −0.36, with z along the axis of Vzz. These counts move charge from anions to cations, so they compare only between sites with like neighbours, and to about 0.03 electron. A positive imbalance makes Vzz more positive, but uneven p orbitals, which aren't counted, often outweigh it.", "The remaining notes are on the crystal's structure and ground state.", "The electrons with a U may settle in several states, and this is the lowest that a search found in this cell."]}, "run_times": {"this_property": ["r²SCAN+U single point with electric field gradients (22 atoms, 100 k-points, spin-polarised): 48 s on 16 vCPUs (AMD EPYC).", "r²SCAN+U single point (22 atoms, 100 k-points, spin-polarised): 48 s on 16 vCPUs (AMD EPYC).", "Together these used 26 vCPU-minutes."]}}